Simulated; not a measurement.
{"formula": "NiSeO2", "space_group": "P1", "property": "lattice thermal conductivity", "of": {"temperature_K": 600}, "method": {"name": "the phonons' Boltzmann equation with three-phonon, four-phonon and isotope scattering but none by spins, and wave-like tunnelling between branches, on forces from r²SCAN+U", "program": "The DFT code, phono3py 4.13 and FourPhonon 1.3, with our own scripts for the force constants", "known_error": "In our test of r²SCAN near 300 K on 7 crystals with such strongly damped phonons, it was typically a factor of 1.4 from the measured value, and mostly too low. None of those was a metal or a magnet, or held hydrogen."}, "notes": ["The crystal is taken as perfectly ordered, and any mixing of its elements on one kind of site, as in a solid solution, would usually lower the conductivity, and greatly if their masses differ widely.", "The conductivity is a mean over directions, for the perfect lattice as it is at 0 K, whether or not that survives to this temperature.", "The force constants were fitted to the forces in 142 randomly displaced supercells, with Born charges found by perturbation theory with PBEsol+U, on the crystal as relaxed in that, with a U of 6.2 eV on Ni.", "The forces are those of the antiferromagnetic state that was calculated, at 0 K. Heat that the spins carry is left out, and so is their scattering of phonons. That scattering would lower the lattice's part, above all where the spins are disordered. In our test at 300 K, MnF₂, MnO and MnTe, and NiO and Fe₂O₃ with a U, came out at 0.7 to 1.4 times their measured conductivities, but Cr₂O₃ at 3.4 times.", "The strongest bonds set the cubic forces' share, which says little of a loosely held atom.", "The carriers' medians are weighted by the heat that each mode carries, and that of the free path needn't be the product of the other two. These medians follow whichever modes still carry the heat, so more scattering can raise them.", "Branches are counted from the lowest at each wavevector.", "The phonons' mesh has 1,215 wavevectors, and a listed mode's share of the heat is that of all its equivalent wavevectors together. The modes nearest Γ also stand for the longer waves that the mesh misses, so their shares, and those of the lowest frequencies, depend on the mesh. The four-phonon rates are sampled at random, so the lifetime and share of a mode that is scattered mostly that way can be far off.", "Tunnelling between branches is in the conductivity, and is left out of the shares of the heat and of the medians.", "An element's sites are numbered in the order in which the structure lists them.", "The heat capacity and the diffusivity too are the vibrations' alone.", "Wavevectors q are in the reciprocal axes of the conventional cell.", "The remaining notes are on the crystal's structure and ground state.", "In our tests on oxides of divalent Mn or Ni, the gap in r²SCAN with a U was mostly too narrow, by up to 1.8 eV.", "r²SCAN+U can choose the wrong magnetic order, or give one to a crystal that really has none."], "caution": "Some of these results are doubtful; see the notes after them.", "values": {"conductivity_W_per_m_K": 1.7, "conductivity_by_axis_W_per_m_K": {"a": 1.6, "b": 1.4, "c": 2.1}, "principal_conductivities_W_per_m_K": [1.3, 1.7, 2.2], "isotopically_pure_conductivity_W_per_m_K": 1.7, "conductivity_in_100_nm_grains_W_per_m_K": 1.4, "conductivity_by_axis_within_one_100_nm_grain_W_per_m_K": {"a": 1.4, "b": 1.2, "c": 1.7}, "frequency_below_which_heat_is_carried_in_100_nm_grains_cm-1": {"50%": 50, "90%": 160}, "percent_of_heat_by_the_lowest_three_branches_in_100_nm_grains": 80, "lattice_thermal_diffusivity_mm2_per_s": 0.64, "isochoric_heat_capacity_MJ_per_m3_K": 2.7, "heat_carriers": {"median_free_path_nm": 15, "median_speed_km_per_s": 2.4, "median_lifetime_ps": 5.2, "percent_of_heat_capacity_that_carries_half_the_heat": 0.68}, "frequency_below_which_heat_is_carried_cm-1": {"50%": 44, "90%": 132}, "percent_of_heat_by_frequency_cm-1": {"0 to 50": 58, "50 to 100": 28, "100 to 150": 5, "150 to 200": 2, "200 to 250": 1, "250 to 300": 0, "over 300": 5}, "percent_of_heat_by_branch": {"1": 26, "2": 30, "3": 28, "4": 3, "5": 2, "6": 1, "7 to 24": 10}, "modes_that_carry_the_most_heat": [{"branch": 3, "at": "q = (0, 0, 1/9)", "equivalent_wavevectors": 2, "frequency_cm-1": 35, "speed_km_per_s": 5.6, "lifetime_ps": 17, "percent_of_heat": 3.5}, {"branch": 2, "at": "q = (1/15, 0, 0)", "equivalent_wavevectors": 2, "frequency_cm-1": 14, "speed_km_per_s": 2.6, "lifetime_ps": 46, "percent_of_heat": 2.3}, {"branch": 3, "at": "q = (1/15, 0, 0)", "equivalent_wavevectors": 2, "frequency_cm-1": 27, "speed_km_per_s": 4.1, "lifetime_ps": 18, "percent_of_heat": 2.2}, {"branch": 3, "at": "q = (0, 1/9, 1/9)", "equivalent_wavevectors": 2, "frequency_cm-1": 45, "speed_km_per_s": 5.1, "lifetime_ps": 9.9, "percent_of_heat": 1.8}, {"branch": 3, "at": "q = (1/15, 0, −1/9)", "equivalent_wavevectors": 2, "frequency_cm-1": 44, "speed_km_per_s": 5.2, "lifetime_ps": 9.9, "percent_of_heat": 1.7}, {"branch": 2, "at": "q = (0, 0, 1/9)", "equivalent_wavevectors": 2, "frequency_cm-1": 15, "speed_km_per_s": 2.8, "lifetime_ps": 31, "percent_of_heat": 1.6}, {"branch": 1, "at": "q = (0, 0, 1/9)", "equivalent_wavevectors": 2, "frequency_cm-1": 13, "speed_km_per_s": 2.2, "lifetime_ps": 46, "percent_of_heat": 1.5}, {"branch": 3, "at": "q = (1/15, 0, 1/9)", "equivalent_wavevectors": 2, "frequency_cm-1": 37, "speed_km_per_s": 4.3, "lifetime_ps": 11, "percent_of_heat": 1.4}], "heat_capacity_weighted_anharmonic_linewidth_percent_of_frequency": 7.2, "cubic_forces_at_classical_thermal_displacements_percent_of_harmonic": 26, "four_phonon_percent_of_heat_carrying_phonons_scattering": 19, "tunnelling_percent_of_conductivity": 17}, "structure": {"cell": {"a": 3.483, "b": 5.271, "c": 6.291, "alpha": 88.37, "beta": 87.6, "gamma": 89.68}, "sites": [["Ni", "1a", 0, 0, 0], ["Ni", "1a", 0.2016, 0.5157, 0.1744], ["Se", "1a", -0.0317, 0.4747, 0.6913], ["Se", "1a", 0.5006, 1.0084, 0.2806], ["O", "1a", 0.1734, 0.6625, 0.8864], ["O", "1a", 0.1855, 0.195, 0.7503], ["O", "1a", 0.241, 0.5742, 0.4741], ["O", "1a", 0.7019, 0.309, 0.1421]], "relaxed_in": "r²SCAN+U (U = 2.4 eV on Ni)", "starting_structure": "a calculated one from the Alexandria database"}, "ground_state": {"method": "r²SCAN+U", "program": "dft", "energy_above_hull_meV_per_atom": 320, "magnetic_order": "antiferromagnetic"}, "notes_on_the_results": {"notes": ["Those differ slightly, which adds to the error of any difference between the runs, and can by itself fail a check.", "The direction of the lowest principal value lies 24° from b.", "The conductivity would be 22% higher without four-phonon scattering, and 1% lower in the relaxation-time approximation.", "Our own correction for the longest sound waves, which phono3py's mesh samples poorly, gives 11% of the conductivity.", "The grains' walls are taken to scatter every phonon. The conductivity in grains includes 0.29 W/(m K) of tunnelling, which was calculated again with the walls' scattering added to the modes' widths. The values by axis within one grain include tunnelling.", "Tunnelling isn't calculated again for the mean values without four-phonon scattering and with one isotope of each element, but is held at 0.29 W/(m K).", "By the fitted force constants, the lowest optical mode at Γ is 86 cm⁻¹, moving the atoms mostly along a, with 52% of its kinetic energy on Se (34% on Se1 and 18% on Se2), 25% on O (19% on O2) and 23% on Ni (22% on Ni1); and the lowest mode of the waves that double the cell, at q = (0, 1/2, 0), is 38 cm⁻¹, moving the atoms mostly along a, with 44% of its kinetic energy on Ni (30% on Ni2 and 14% on Ni1), 38% on Se (20% on Se2 and 19% on Se1) and 18% on O. Under 40 cm⁻¹ the fit can be off by tens of cm⁻¹, and can hide a weak instability. A mode can be low because its atoms are heavy, so these shares needn't show which atom is held most loosely.", "At 600 K its phonons are strongly damped. Heat then also shifts their frequencies, which is left out, and can change the value by a third or more.", "A separate calculation of its harmonic spectrum, by frozen waves, found no imaginary mode at its own wavevectors."]}, "run_times": {"this_property": ["Drawing of randomly displaced supercells: 3 s on 4 vCPUs (Intel Xeon).", "r²SCAN+U single point, 146 runs (spin-polarised): from 21 s (48 atoms, 2×2×2 k-mesh) to 3.7 min (64 atoms, 12 k-points) on 16 vCPUs, summing to 2.9 h.", "PBEsol+U single point, 6 runs (16 atoms, spin-polarised): from 15 s to 43 s (both of those: 48 k-points) on 4 vCPUs (Intel Xeon), summing to 2.9 min.", "PBEsol+U single point (16 atoms, 180 k-points, spin-polarised): 21 s on 16 vCPUs (Intel Xeon).", "PBEsol+U search for the lowest filling of the orbitals, 2 runs (16 atoms, spin-polarised, light settings): 31 s (18 k-points) and 73 s (12 k-points) on 4 vCPUs (Intel Xeon).", "PBEsol+U single point, 2 runs (16 atoms, spin-polarised): 1.8 min (36 k-points, light settings) and 5.5 min (48 k-points) on 4 vCPUs (Intel Xeon).", "PBEsol+U single point (16 atoms, 36 k-points, spin-polarised, light settings): 48 s on 16 vCPUs (Intel Xeon).", "PBEsol+U relaxation (16 atoms, 48 k-points, spin-polarised, 9 steps): 30 s on 16 vCPUs (Intel Xeon).", "PBEsol+U single point with band energies, 3 runs (16 atoms, 180 k-points, spin-polarised): from 19 s (bands at 15 k-points) to 48 s (bands at 155 k-points) on 16 vCPUs (Intel Xeon), summing to 94 s.", "PBEsol+U DFPT permittivity and Born charges with their ground state (16 atoms, 120 k-points, further k-points of its own for the field's response, spin-polarised): 2.6 min on 16 vCPUs (AMD EPYC).", "phono3py and FourPhonon, phonon Boltzmann transport with three-phonon scattering and randomly sampled four-phonon processes, after a fit of force constants to given forces (8 atoms, 1,215 three-phonon q-points): 10 min on 16 vCPUs (Intel Xeon).", "Together these used 51 vCPU-hours."]}}